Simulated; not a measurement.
{"formula": "LaUO2(CN2)", "space_group": "Cm", "property": "magnetic ground state among collinear orders", "method": {"name": "r²SCAN", "program": "dft", "known_error": "On compounds of Ce, Yb and the actinides in our tests, it told rightly whether a magnet has a net moment or is an antiferromagnet in 29 of 41, and gave moments to 30 of 43 that have no magnetic order. Its competing phases and elements may have used any of our builds. Put on one zero, their energies agreed within 0.13 meV per atom in nine of ten, but about one magnetic run in fifty ended in another state."}, "notes": ["The moments are spins alone, and a site's is that within a sphere whose radius is about 0.4 of its atom's shortest bond.", "The values with spin–orbit coupling rest on a further run, with no atom moved and the spins started along c. All the others leave it out. A small change in an actinide's spin doesn't show that the coupling matters little.", "A partly filled 5f shell has several states in r²SCAN, and a calculation can end in one that is up to 0.1 eV per atom above the lowest, with another gap and another ranking of the magnetic orders. An order of the 5f electrons can distort a crystal far more here than it really does: in our tests it strained a cubic one by 3.5%.", "The moments on uranium are the spins alone, without the orbital moment, which opposes the spin and is usually as large or larger. The real moments on uranium, and their order, may be quite different, or they may vanish.", "The fillings of the 5f orbitals in these states weren't compared, so some of the difference between them may not be a coupling of the spins.", "r²SCAN puts the filled 5f levels of uranium too high and the empty ones too low, so the real gap may be much wider than r²SCAN's.", "With spin–orbit coupling a gap in r²SCAN is usually too narrow, so it needn't be nearer the real one than the gap without."], "caution": "Some of these results are doubtful; see the notes after them.", "structure": {"cell": {"a": 6.871, "b": 3.956, "c": 8.293, "beta": 92.4}, "sites": [["La", "2a", 0, 0, 0], ["U", "2a", 0.344, 0, 0.3628], ["C", "2a", 0.6837, 0, 0.6832], ["O", "2a", 0.0185, 0, 0.2945], ["O", "2a", 0.3375, 0, 0.0875], ["N", "2a", 0.6541, 0, 0.8288], ["N", "2a", 0.7137, 0, 0.5383]], "relaxed_in": "r²SCAN", "starting_structure": "a calculated one from the Open Quantum Materials Database"}, "values": {"magnetic_order": "antiferromagnetic", "kind_of_order_is_decided_in_this_method": true, "net_moment_μB_per_formula_unit": 0.0, "site_moments_μB": {"U": [2.16, -2.16]}, "with_spin_orbit": {"sizes_of_spin_moments_μB": {"U": 2.02}}, "without_it_on_the_same_k_points": {"sizes_of_spin_moments_μB": {"U": 2.16}}, "list_of_orders_from_another_structure_or_filling": [{"order": "spins opposed in 2/3 of the U–U pairs at 3.95 Å, 1/3 at 6.85 Å and all at 8.39 Å", "energy_meV_per_magnetic_atom": -101}, {"order": "spins opposed in 2/3 of the U–U pairs at 3.95 Å, 1/3 at 6.85 Å and none at 8.39 Å", "energy_meV_per_magnetic_atom": -101}, {"order": "spins opposed in 2/3 of the U–U pairs at 3.95 Å, 1/3 at 6.85 Å and half at 8.39 Å", "energy_meV_per_magnetic_atom": -101}, {"order": "the ground state's order (spins opposed in 2/3 of the U–U pairs at 3.95 Å, 2/3 at 6.85 Å and none at 8.39 Å)", "energy_meV_per_magnetic_atom": -100}, {"order": "parallel spins", "energy_meV_per_magnetic_atom": 0}]}, "ground_state": {"method": "r²SCAN", "program": "dft", "energy_above_hull_meV_per_atom": 178}, "notes_on_the_results": {"notes": ["By their coarse meshes of k-points, the list's energies can be several meV off.", "The runs in the list of orders had another structure, spin state or filling of the orbitals than the ground state, so their energies don't measure the coupling of its spins.", "The crystal's relaxation began in space group P3m1 with 7 atoms in the primitive cell, and didn't keep that symmetry.", "Spins are opposed in 2/3 of the U–U pairs at 3.96 Å. The spins form alternating (100) layers, 3.4 Å apart.", "This is the lowest state found from eight collinear starts. The list's distances and energies, per U, are from rougher runs with fewer k-points, on the structure to which parallel spins first relaxed. With the two compared states relaxed and with the full k-points, this state lies 60 meV per U below parallel spins. The order that is lowest in the list has no final run to set against this one, so the pattern of the opposed spins is in doubt. The list leaves out further states, from −100 up. In the list, the state at 0 is a metal.", "Parallel spins gain 116 meV per U by a distortion that changes the crystal's symmetry, to which an opposed order led, and the comparison allows for that. Much of that gain may come from another filling of the f orbitals, and not from the atoms' moves."]}}